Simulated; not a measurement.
{"formula": "Rb2NaAlO3", "space_group": "C2/m", "property": "electric field gradients and quadrupole couplings", "method": {"name": "r²SCAN", "program": "dft", "known_error": "In our tests on 74 crystals, 83 quadrupole couplings of various elements lay typically 10% from the measured ones, and within 25% four times in five, though small ones can be far off."}, "notes": ["The gradients are for atoms at rest. Vzz is the tensor's principal value of largest size. A coupling is the size of eQVzz/h, for the isotope's tabulated quadrupole moment Q (Stone, IAEA, INDC(NDS)-0833, 2021). A site's number counts its element's sites in the structure's order.", "The remaining notes are on the crystal's structure and ground state.", "The gap in r²SCAN is typically 20 to 30% too narrow, by our tests."], "caution": "Some of these results are doubtful; see the notes after them.", "structure": {"cell": {"a": 6.541, "b": 11.705, "c": 6.456, "beta": 102.48}, "sites": [["Rb", "4g", 0, 0.1937, 0], ["Rb", "4h", 0, 0.2761, 0.5], ["Na", "4i", 0.3817, 0, 0.1343], ["Al", "4i", 0.1661, 0, 0.652], ["O", "4i", 0.1187, 0, 0.3612], ["O", "8j", 0.2027, 0.3806, 0.2227]], "relaxed_in": "r²SCAN", "starting_structure": "a calculated one, made by putting other elements into a structure from the Materials Project or the Crystallography Open Database and relaxing it with the learned potential PET-OMat"}, "values": {"sites": {"Rb1": {"Vzz_1e21_V_per_m2": 6.31, "asymmetry": 0.11, "isotope": "87Rb", "quadrupole_coupling_size_MHz": 20.4, "highest_NQR_line_MHz": 10.2}, "Rb2": {"Vzz_1e21_V_per_m2": 5.02, "asymmetry": 0.78, "isotope": "87Rb", "quadrupole_coupling_size_MHz": 16.2, "highest_NQR_line_MHz": 8.88}, "Na": {"Vzz_1e21_V_per_m2": -0.6, "asymmetry": 0.61, "isotope": "23Na", "quadrupole_coupling_size_MHz": 1.52, "highest_NQR_line_MHz": 0.806}, "Al": {"Vzz_1e21_V_per_m2": 3.1, "asymmetry": 0.12, "Vzz_axis": "at 89° to its shortest bond (to O)", "isotope": "27Al", "quadrupole_coupling_size_MHz": 11.0, "highest_NQR_line_MHz": 3.29}, "O1": {"Vzz_1e21_V_per_m2": -1.65, "asymmetry": 0.9, "isotope": "17O", "quadrupole_coupling_size_MHz": 1.02, "highest_NQR_line_MHz": 0.275}, "O2": {"Vzz_1e21_V_per_m2": 0.96, "asymmetry": 0.46, "isotope": "17O", "quadrupole_coupling_size_MHz": 0.591, "highest_NQR_line_MHz": 0.171}}}, "ground_state": {"method": "r²SCAN", "program": "dft", "energy_above_hull_meV_per_atom": 31, "magnetic_order": "none"}, "notes_on_the_results": {"notes": ["By Löwdin's projections, Al's p orbital along the axis of Vzz holds 0.48 electrons, and the two across it 0.47 each on average. These counts move charge from anions to cations, so they compare only between sites with like neighbours, and to about 0.03 electron. In our tests an imbalance of under 0.2 electron followed the gradient poorly.", "Where the asymmetry is near 1, Vzz's sign and axis say little."]}, "run_times": {"this_property": ["r²SCAN single point with electric field gradients (14 atoms, 192 k-points): 6 s on 16 vCPUs (Intel Xeon).", "r²SCAN single point (14 atoms, 192 k-points): 6 s on 16 vCPUs (AMD EPYC).", "Together these used 3.2 vCPU-minutes."]}}